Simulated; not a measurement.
{"formula": "C20H10BF2N3S4", "space_group": "P-1", "property": "point defect", "of": {"defect": "Cl on F's site", "site": ["F", "2i", 0.0902, 0.8173, 0.1383]}, "method": {"name": "r²SCAN+rVV10 supercell at one k-point, searched from several starting structures in PBEsol, relaxed in VASP, given its energies by single points in our DFT code, corrected for its size, and set against HSE06's band edges", "program": "VASP 6.6.1 for the supercells' structures, with our DFT code for their energies, our DFT code for the band edges and the permittivity, and pydefect 0.10.1 for the correction", "known_error": "This sort of defect wasn't checked systematically, but donors' levels deeper than 0.1 eV were 0.4 eV from measured ones on average, and anion vacancies' 0.6 eV; formation energies were 0.5 eV off for Schottky and Frenkel pairs, nearly all in halides, and a like calculation of neutral oxygen vacancies was 0.8 eV off. All those tests but the oxygen vacancies' had VASP's energies for the supercells, and not our DFT code's. The cells weren't relaxed again in our DFT code, which would usually change the energies only slightly."}, "notes": ["Charges from +2 to −2 were calculated, in a supercell of 160 atoms whose images lie 12.6 Å apart. There, at one mean-value k-point, away from Γ, VASP relaxed 15 defect structures with PBEsol, and then, with r²SCAN+rVV10, the best at each charge that the defect held. A relaxation stops, often at its first step in the second functional, once it is predicted to gain under 4 meV more in the first or 8 meV in the second, and that gain is counted. One that runs out of steps may have up to 50 meV left. The size correction (after Kumagai and Oba) uses a static permittivity of 3.0 to 4.6 by axis. Of two sites it is on the one that is lowest at a charge of 0, by 0.03 eV in PBEsol. Its other charges were started only there, and on another site its levels may differ.", "An electron that might trap itself beside it wasn't sought. Only the nearest neighbours are listed, so longer bonds may be left out."], "caution": "Some of these results are doubtful; see the notes after them.", "structure": {"cell": {"a": 7.409, "b": 11.928, "c": 11.904, "alpha": 64.96, "beta": 84.01, "gamma": 77.34}, "sites": [["C", "2i", 0.049, 0.4396, 0.2525], ["C", "2i", 0.0779, 0.3853, 0.1658], ["C", "2i", 0.1231, 0.293, 0.0117], ["C", "2i", 0.2055, 0.4762, 0.2662], ["C", "2i", 0.2123, 0.9823, 0.7259], ["C", "2i", 0.2243, 0.1115, 0.6675], ["C", "2i", 0.2325, 0.5267, 0.3531], ["C", "2i", 0.2409, 0.3395, 0.5668], ["C", "2i", 0.2458, 0.4682, 0.4829], ["C", "2i", 0.2586, 0.9805, 0.2328], ["C", "2i", 0.2553, 0.3805, 0.1131], ["C", "2i", 0.2627, 0.931, 0.8476], ["C", "2i", 0.2793, 0.6564, 0.4268], ["C", "2i", 0.2842, 0.0379, 0.3081], ["C", "2i", 0.2887, 0.7834, 0.4037], ["C", "2i", 0.2813, 0.328, 0.0245], ["C", "2i", 0.2809, 0.1565, 0.7462], ["C", "2i", 0.2877, 0.2857, 0.69], ["C", "2i", 0.3149, 0.9636, 0.4339], ["C", "2i", 0.3161, 0.835, 0.4837], ["H", "2i", 0.0777, 0.5492, 0.6955], ["H", "2i", 0.0991, 0.2519, 0.9507], ["H", "2i", 0.1664, 0.9295, 0.6833], ["H", "2i", 0.2341, 0.0318, 0.1343], ["H", "2i", 0.2686, 0.8353, 0.9155], ["H", "2i", 0.2817, 0.1383, 0.2683], ["H", "2i", 0.3286, 0.3388, 0.7342], ["H", "2i", 0.3384, 0.0067, 0.4935], ["H", "2i", 0.34, 0.7749, 0.5811], ["H", "2i", 0.4074, 0.3165, 0.9728], ["B", "2i", 0.2491, 0.7742, 0.205], ["N", "2i", 0.2558, 0.6471, 0.3195], ["N", "2i", 0.2621, 0.8568, 0.2806], ["N", "2i", 0.2751, 0.5518, 0.5272], ["S", "2i", 0.0567, 0.6759, 0.8946], ["S", "2i", 0.1838, 0.2305, 0.5207], ["S", "2i", 0.324, 0.0375, 0.8917], ["S", "2i", 0.3892, 0.4442, 0.1715], ["F", "2i", 0.0902, 0.8173, 0.1383], ["F", "2i", 0.403, 0.7764, 0.1278]], "relaxed_in": "r²SCAN+rVV10", "starting_structure": "a measured one from the Crystallography Open Database"}, "values": {"host_band_gap_eV": 2.39, "stable_charges": [0], "transition_levels": [], "formation_energy_with_fermi_level_at_valence_band_top_eV": {"0": 1.09}, "formation_energy_with_fermi_level_in_mid_gap_eV": 1.09, "growth_for_these_energies": {"chemical_potentials_from_elements_at_0_K_eV": {"Cl": -2.21, "F": -3.75}, "in_equilibrium_with": ["the phases into which the crystal would decompose, in its place", "elemental C", "solid BN from the Materials Project", "solid (NH₄)₂S₅ from the Materials Project", "solid (NH₄)₂S from OQMD", "solid BNH₃F₃ from the Materials Project", "solid CH₄ from the Materials Project", "solid NH₄Cl from the Materials Project"]}}, "ground_state": {"method": "r²SCAN+rVV10", "program": "our DFT code", "energy_above_hull_meV_per_atom": 246, "magnetic_order": "none"}, "notes_on_the_results": {"notes": ["Aligned by the mean electrostatic potential, HSE06's valence-band top lies 0.26 eV below r²SCAN+rVV10's, and its conduction-band bottom 0.35 eV above r²SCAN+rVV10's, whose gap is 1.78 eV with the supercell's settings. Unless it is said below, a deep level stays put while those edges move, so its depth changes by that edge's shift.", "The formation energies and levels are from single points in our DFT code with r²SCAN+rVV10, at the same k-point, on the structures that VASP relaxed: the perfect cell's and the defect's at a charge of 0. The elements' energies are our DFT code's too, as the chemical potentials are. The structures, the spins and the orbitals that decide which states count are VASP's. So are r²SCAN's own gap and band edges above.", "The defect is neutral at every Fermi level, with no level in the gap.", "At a charge of 0, it has 1 B at 1.81 Å, where F had 1 B at 1.37 Å, and lies 0.3 Å off the site.", "By these energies the crystal can't form from F₂, H₂ and N₂ at 1000 K and 1 bar (−1.09 eV for F, −0.71 eV for H and −1.03 eV for N), so, of the growths that its competing phases allow, the one that needs the least of those gases is taken, whether or not it is the best. These energies put the crystal 246 meV per atom above its competing phases of other formulas, so it is taken as level with them, which narrows the chemical potentials' range or fixes them.", "No growth is in equilibrium with so unstable a crystal. Its own atoms' chemical potentials are on average 0.25 eV higher than those that are used, and one element's may be many times that, which would shift the formation energies, but not the levels. The supercell's shape and volume were held, and the strain around this Cl reaches its images, so the formation energies may be too high or too low.", "The remaining notes are on the crystal's structure and ground state.", "In our tests on crystals of molecules, so narrow a gap in r²SCAN+rVV10 was typically 25 to 40% narrower than HSE06's, which may itself be too narrow."]}, "run_times": {"this_property": ["Our DFT code, r²SCAN single point, 2 runs (80 atoms): 18 s (45 k-points) and 25 s (12 k-points) on 16 vCPUs.", "Our DFT code, r²SCAN single point with band energies, 3 runs (80 atoms): from 16 s (24 k-points, bands at 4 k-points) to 48 s (12 k-points, bands at 45 k-points) on 16 vCPUs, summing to 1.7 min.", "Our DFT code, HSE06 single point with band energies (80 atoms, 8 k-points, bands at 2 k-points): 6.6 min on 32 vCPUs (Intel Xeon).", "Our DFT code, r²SCAN DFPT Γ-point phonons, permittivity and Born charges with their ground state (80 atoms, 24 k-points, further k-points of its own for the field's response): 16 min on 16 vCPUs (Intel Xeon).", "pydefect, finite-size charge corrections, 11 runs: 2 s each on 4 vCPUs, summing to 22 s.", "Our DFT code, r²SCAN+rVV10 single point, 2 runs (160 atoms, 1 k-point): 46 to 58 s each on 4 vCPUs (Intel Xeon).", "Our DFT code, r²SCAN+rVV10 single point with band energies (80 atoms, 24 k-points, bands at 4 k-points): 25 s on 16 vCPUs (Intel Xeon).", "Its runs, timed or not, include those on the perfect crystal, and any on an element, but not those behind its hull of competing phases."]}}